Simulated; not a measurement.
{"formula": "Na2BaPtH8", "space_group": "P-3m1", "property": "Bader charges", "method": {"name": "r²SCAN, with Bader's analysis of the density", "program": "our DFT code", "known_error": "In our tests on over 100 crystals, our DFT code's and VASP's mean charges of an element differed by 0.01 e in the median, and by about 0.3 e at most, in perchlorates, where our DFT code's match a calculation with all the electrons."}, "notes": ["Sites are numbered by element in the order of the structure's list, and are given only where an element's atoms differ by 0.05 e or more.", "A Bader charge is not an oxidation state: in a salt it's usually smaller, and in an alloy it also counts how the atoms share the space.", "Our own script averages the atoms' charges, and gives any maximum of the density on a bond between two like atoms of a non-metal or metalloid to those atoms.", "The values leave out spin–orbit coupling.", "The remaining notes are on the crystal's structure and ground state.", "The gap in r²SCAN is typically 20 to 30% too narrow, by our tests."], "structure": {"cell": {"a": 4.943, "c": 7.419}, "sites": [["Na", "2d", "1/3", "2/3", 0.3612], ["Ba", "1a", 0, 0, 0], ["Pt", "1b", 0, 0, 0.5], ["H", "2d", "1/3", "2/3", 0.0689], ["H", "6i", 0.1545, 0.8455, 0.6297]], "relaxed_in": "r²SCAN", "starting_structure": "a calculated one from the Alexandria database"}, "values": {"mean_charges_e": {"Na": 0.84, "Ba": 1.53, "Pt": 0.01, "H": -0.4}, "charges_of_unlike_sites_e": {"H1": -0.76, "H2": -0.29}, "mean_basin_volumes_Å3": {"Na": 8.9, "Ba": 29.4, "Pt": 20.0, "H": 11.2}}, "ground_state": {"method": "r²SCAN", "program": "our DFT code", "energy_above_hull_meV_per_atom": 33, "magnetic_order": "none"}, "run_times": {"this_property": ["Our DFT code, r²SCAN single point with Bader charges (12 atoms, 288 k-points): 15 s on 4 vCPUs (Intel Xeon)."]}}